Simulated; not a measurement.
{"formula": "LuAlO3", "space_group": "Pnma", "property": "refractive index and optical absorption", "method": {"name": "r²SCAN by independent particles, moved to HSE06's gap, without excitons, local fields, phonons or spin–orbit coupling", "program": "our DFT code", "known_error": "In our tests on 54 crystals with direct gaps over 1.2 eV, it missed the refractive index measured below the gap by 3% on average, while Abbe numbers were about a quarter too high, and absorption near the edge was often only half the measured."}, "notes": ["r²SCAN puts lutetium's filled 4f level too high, so it may form the valence top here or mix into it, where a real crystal's doesn't.", "The onsets share the error of HSE06's gap. In our tests on 19 crystals other than halides to which it gave over 6 eV, HSE06 missed the measured gap, mostly an edge of absorption, by 0.65 eV on average, and was usually too narrow.", "The remaining notes are on the crystal's structure and ground state.", "The gap in r²SCAN is typically 20 to 30% too narrow, by our tests."], "caution": "The crystal's structure or ground state is in some doubt; see the notes after the results.", "values": {"refractive_index_at_long_wavelengths": 1.92, "electronic_permittivity": 3.69, "refractive_index_at_589_nm": 1.94, "refractive_index_at_589_nm_by_polarisation": {"along a": 1.95, "along b": 1.92, "along c": 1.95}, "birefringence_at_long_wavelengths": 0.03, "birefringence_at_589_nm": 0.032, "abbe_number": 65, "onset_of_direct_absorption_at_1_per_μm_eV": 7.8, "onset_above_band_gap_eV": 0.04, "onset_of_direct_absorption_at_10_per_μm_eV": 8.12, "direct_absorption_at_589_nm_per_μm": 0, "efficiency_of_an_ideal_solar_cell_0.5_μm_thick_by_direct_absorption_percent": 0.0}, "measured": ["Measured: refractive index 1.94 (single crystal, at 365 nm, Ce-activated).", "Measured: refractive index 1.94 (298 K, Ce-activated)."], "structure": {"cell": {"a": 5.33, "b": 7.307, "c": 5.094}, "sites": [["Lu", "4c", 0.0632, 0.25, 0.484], ["Al", "4a", 0, 0, 0], ["O", "4c", 0.471, 0.25, 0.5971], ["O", "8d", 0.2008, 0.5503, 0.6992]], "relaxed_in": "r²SCAN", "starting_structure": "a calculated one from the Materials Project"}, "ground_state": {"method": "r²SCAN", "program": "our DFT code", "energy_above_hull_meV_per_atom": 8, "magnetic_order": "none"}, "notes_on_the_results": {"notes": ["Every transition is moved up by 0.98 eV, which makes the least direct gap 7.76 eV, as in HSE06. That is also its band gap.", "The transition across r²SCAN's least direct gap, at Γ, is allowed: its Kane energy 2|p|²/m is 2.5 eV, as a mean over polarisations (0.00 along a, 7.6 along b and 0.00 along c). Another strong transition lies only 0.05 eV higher, and isn't counted.", "The polarisations' onsets lie close together: their spread, from where one reaches 1 per μm to where all do, is 0.04 eV.", "Up to 15 eV, the mean ε₂, smoothed, has peaks of 6.2 at 9.4 eV, 6.5 at 10.3 eV and 6.3 at 11.2 eV.", "The remaining notes are on the crystal's structure and ground state.", "Only estimates put some other structures of this formula higher, so one may still be lower. They rest partly on a stored DFT result in VASP's r²SCAN+rVV10, shifted by a fit to the scale of our DFT code's r²SCAN, and partly on structures that a learned potential relaxed, and DFT didn't."]}, "run_times": {"this_property": ["Our DFT code, HSE06 single point with band energies (20 atoms, 36 k-points, bands at 4 k-points): 87 s on 16 vCPUs (AMD EPYC).", "Our DFT code, r²SCAN single point with independent-particle optics, 2 runs (20 atoms, 90 k-points): 26 s (1 k-point for the optics, 58 empty bands) and 11 min (75 empty bands) on 4 vCPUs (Intel Xeon).", "Together these used 69 vCPU-minutes."]}}